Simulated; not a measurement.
{"formula": "MgHgS2", "space_group": "R3m", "property": "piezoelectric response", "method": {"name": "r²SCAN, from the Berry phases and stresses of strained cells, the Born charges and the vibrations at Γ, at 0 K", "program": "dft", "known_error": "In our tests of r²SCAN on three crystals like wurtzite, d₃₃ was 2 to 20% from the measured one, and a soft crystal's coefficients, or those whose electrons' and atoms' parts largely cancel, can be much further off."}, "notes": ["The coefficients are the independent ones of one domain, in Voigt's notation, with x along a and y in the plane of a and b. e is for a held strain, and d for a free crystal.", "The values leave out spin–orbit coupling."], "caution": "The crystal's structure or ground state is in some doubt; see the notes after the results.", "values": {"largest_longitudinal_e_C_per_m2": 0.52, "largest_longitudinal_d_pC_per_N": 10.6, "largest_shear_d_pC_per_N": 19.9, "size_of_hydrostatic_d_pC_per_N": 0.4, "largest_longitudinal_g_mV_m_per_N": 96.2, "largest_thickness_coupling_k2_percent": 2.7, "largest_shear_thickness_coupling_k2_percent": 6.7, "largest_clamped_film_e31f_C_per_m2": 0.59, "largest_harvesting_figure_GPa": 3.0, "e_C_per_m2": {"e15": 0.2, "e22": 0.42, "e31": 0.22, "e33": -0.47}, "d_pC_per_N": {"d15": 3.1, "d22": 9.8, "d31": 4.3, "d33": -8.9}, "elastic_constants_GPa": {"C11": 88.4, "C12": 48.4, "C13": 41.1, "C33": 91.7, "C44": 14.8, "C14": -7.7}}, "structure": {"cell": {"a": 4.107, "c": 19.958}, "sites": [["Mg", "3a", 0, 0, 0], ["Hg", "3a", 0, 0, 0.4967], ["S", "3a", 0, 0, 0.3685], ["S", "3a", 0, 0, 0.8772]], "relaxed_in": "r²SCAN", "starting_structure": "a calculated one from the Alexandria database"}, "ground_state": {"method": "r²SCAN", "program": "dft", "energy_above_hull_meV_per_atom": 40, "magnetic_order": "none"}, "notes_on_the_results": {"notes": ["The longitudinal e is largest in size along (x, y, z) = (0.00, 0.96, 0.29), at +0.52 C/m². Of that, −0.76 comes from the electrons with the atoms held, and +1.28 from the atoms' shifts.", "A plate's most nearly longitudinal thickness vibration has a coupling k² of up to 2.7%, with the plate's normal along c. Along it, the static permittivity with the cell held is 9.8, and the stiffness against stretching is 92 GPa. A shear thickness vibration's k² is up to 6.7%, with the normal along a. Its motion is along (x, y, z) = (0.00, 0.82, −0.57), with an e of 0.46 C/m² in size and a stiffness at zero field of 25.5 GPa. The static permittivity along that normal is 12.7.", "In a film that its substrate holds in the plane, the transverse coefficient e₃₁,f, which is the charge on its faces for a stretch in the plane, is up to 0.59 C/m² in size, with the film's normal along (x, y, z) = (0.00, 0.96, 0.30). With that normal, e₃₁,f is −0.59 C/m² for a stretch along (x, y, z) = (1.00, 0.00, 0.00), against −0.41 for one across that. Of the −0.59, +0.70 comes from the electrons with the atoms held, and −1.29 from the atoms' shifts, to which the vibration at 201 cm⁻¹ (90% S, by kinetic energy) gives −0.71. The harvesting figure e₃₁,f²/ε is up to 3.0 GPa, with the normal along (x, y, z) = (0.00, 0.95, 0.30), where e₃₁,f is 0.58 C/m² in size and the film's relative permittivity is 12.8.", "In size, the largest longitudinal d is 10.6 pC/N, along (x, y, z) = (0.00, 0.98, 0.19). The largest voltage coefficient g of a plate with electrodes on its faces, which is d over the free crystal's permittivity, both along its normal, is 96.2 mV m/N, along c. The largest shear coefficient of any cut is 19.9 pC/N in size, with the field along a, and the shear in a plane that contains the field. The hydrostatic coefficient, which is the polarisation that an equal pressure on all sides gives, is 0.4 pC/N in size. For a field along the polar axis, in whichever sense gives the larger result, the least of the three principal strain coefficients is −4.3 pC/N.", "The remaining notes are on the crystal's structure and ground state.", "Another structure of this formula, one from Alexandria in space group Pna2_1, lies 5 meV per atom below the crystal.", "Without spin–orbit coupling, a narrow gap in r²SCAN of a compound of Sb, Te, Hg or Tl can be too wide as well as too narrow."]}, "run_times": {"this_property": ["r²SCAN DFPT Γ-point phonons, permittivity and Born charges with their ground state (4 atoms, 256 k-points, 864-point k-mesh for the density and further k-points of its own for the field's response): 31 s on 16 vCPUs (AMD EPYC).", "r²SCAN single point with Berry-phase polarisation, 5 runs (4 atoms, 8×8×8 k-mesh): 18 to 32 s each on 4 vCPUs (AMD EPYC), summing to 2.2 min.", "Together these used 17 vCPU-minutes."]}}